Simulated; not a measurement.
{"formula": "Y3CuSiS7", "space_group": "P6_3", "property": "point defect", "of": {"defect": "Si on Cu's site"}, "method": {"name": "HSE06 supercell at one k-point, with the atoms held where r²SCAN left them after a search in PBEsol, and corrected for its size", "program": "VASP 6.6.1, with our DFT code for the band gap and the permittivities, and pydefect 0.10.1 for the correction"}, "notes": ["Charges from +3 to −1 were calculated, in a supercell of 48 atoms whose images lie 9.9 Å apart. There, at one mean-value k-point, away from Γ, VASP relaxed 19 defect structures with PBEsol, and then, with r²SCAN, the best at each charge that the defect held. A relaxation stops, often at its first step in the second functional, once it is predicted to gain under 4 meV more in the first or 8 meV in the second, and that gain is counted. One that runs out of steps may have up to 50 meV left. The size correction (after Kumagai and Oba) uses a static permittivity of 14.5 to 17.0 by axis.", "Only the nearest neighbours are listed, so longer bonds may be left out.", "The remaining notes are on the crystal's structure and ground state.", "r²SCAN puts Cu's and Ag's filled d levels too high, so such a compound's gap is typically 0.6 to 1.1 eV too narrow, and can close."], "caution": "Some of these results are doubtful; see the notes after them.", "values": {"host_band_gap_eV": 2.75, "stable_charges": [3, 2, 1, -1], "transition_levels": [{"charges": "+3/+2", "above_valence_band_eV": 0.87, "below_conduction_band_eV": 1.88}, {"charges": "+2/+1", "above_valence_band_eV": 1.53, "below_conduction_band_eV": 1.22}, {"charges": "+1/-1", "above_valence_band_eV": 2.57, "below_conduction_band_eV": 0.18}]}, "structure": {"cell": {"a": 9.887, "c": 5.704}, "sites": [["Y", "6c", 0.1291, 0.3574, 0], ["Cu", "2a", 0, 0, 0.4558], ["Si", "2b", "1/3", "2/3", 0.5892], ["S", "2b", "1/3", "2/3", 0.2209], ["S", "6c", 0.0941, 0.2565, 0.4713], ["S", "6c", 0.1072, 0.5835, 0.7375]], "relaxed_in": "r²SCAN", "starting_structure": "a calculated one from the Materials Project"}, "ground_state": {"method": "r²SCAN", "program": "our DFT code", "energy_above_hull_meV_per_atom": 0, "magnetic_order": "none"}, "notes_on_the_results": {"notes": ["VASP then ran HSE06 on five of the defect's structures and on the perfect cell, with the atoms held. Those are the states that were stable in r²SCAN or might become so, and the hybrid hasn't tested any other charge. The valence-band top is the perfect cell's highest level, moved by r²SCAN's step from its k-point to the true top, and the gap of 2.7 eV is HSE06's by our DFT code.", "As the Fermi level rises through the gap, the defect's charge goes from +3 to +2, then +1, then −1. (+3/+2) lies 0.87 eV above the valence-band top and 1.88 eV below the conduction-band bottom. (+2/+1) lies 1.53 eV above the valence-band top and 1.22 eV below the conduction-band bottom. (+1/−1) lies 2.57 eV above the valence-band top and 0.18 eV below the conduction-band bottom. It takes more than one electron at once (negative U), and there the charge 0 lies 0.17 eV higher.", "Counting from the valence-band top, the study from r²SCAN's energies, in the same gap, has (+3/+2) at 0.94 eV; (+2/+1) at 1.60 eV; (+1/−1) unsettled at 2.58 eV.", "At a charge of +3, it has 3 S at 2.13 Å and 1 Cu at 2.30 Å, where Cu had 3 S at 2.22 Å, and lies 0.8 Å off the site. At a charge of +2, with one unpaired electron and 58% of the atoms' spin on one Si and one Cu, it has 3 S at 2.17 Å and 1 Cu at 2.29 Å, where Cu had 3 S at 2.22 Å, and lies 0.7 Å off the site. At a charge of +1, it has 3 S at 2.24 Å and 1 Cu at 2.25 Å, where Cu had 3 S at 2.22 Å, and lies 0.7 Å off the site. At a charge of −1, it has 2 S at 2.23 to 2.32 Å and 2 Cu at 2.36 Å, where Cu had 3 S at 2.22 Å (of which 1 S is now 2.82 Å away).", "HSE06 often makes so wide a gap too narrow, by a few tenths of an eV or, in the widest, by over 2 eV, so levels may lie further from one edge or both than is given, and one just inside the true gap may be missed."], "on_the_method": {"known_error": "This sort of defect wasn't checked systematically, but donors' levels deeper than 0.1 eV were 0.3 eV from measured ones on average, and anion vacancies' 0.5 eV."}}, "run_times": {"this_property": ["Our DFT code, r²SCAN single point (24 atoms, 36 k-points): 24 s on 4 vCPUs (Intel Xeon).", "Our DFT code, HSE06 single point with band energies (24 atoms, 36 k-points, bands at 2 k-points): 3.7 min on 16 vCPUs (Intel Xeon).", "Our DFT code, r²SCAN single point with band energies (24 atoms, 45 k-points, bands at 4 k-points): 35 s on 4 vCPUs (Intel Xeon).", "Our DFT code, r²SCAN DFPT Γ-point phonons, permittivity and Born charges with their ground state (24 atoms, 45 k-points, further k-points of its own for the field's response): 1.9 min on 16 vCPUs (AMD EPYC).", "pydefect, finite-size charge corrections, 24 runs: 1 to 4 s each on 4 vCPUs (AMD EPYC), summing to 72 s.", "Its runs, timed or not, include those on the perfect crystal, and the semilocal search for the defect's structures."]}}